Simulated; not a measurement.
{"formula": "UOIBr2", "space_group": "C2/m", "property": "electric field gradients and quadrupole couplings", "method": {"name": "r²SCAN+rVV10", "program": "dft", "known_error": "In our tests on 74 crystals, none a known magnet or with a U, 83 quadrupole couplings lay typically 10% from the measured ones, but small ones can be far off, and in four salts with nearly degenerate d orbitals Fe's Mössbauer splittings were mostly 1.6 to 3 times too large."}, "notes": ["The gradients are for atoms at rest. Vzz is the tensor's principal value of largest size. A coupling is the size of eQVzz/h, for the isotope's tabulated quadrupole moment Q (Stone, IAEA, INDC(NDS)-0833, 2021). A site's number counts its element's sites in the structure's order.", "Spin–orbit coupling is left out, which can move the gradients at and beside U and I. In our tests it moved some heavy elements' by next to nothing, and Bi's in Bi₂Se₃ by over half.", "The gradients are those of the magnetic state, whose order, uneven filling of the orbitals or slight distortion can give a site a gradient or an asymmetry that the structure's symmetry forbids. Where it makes a site's atoms differ, the largest is given. An NQR line leaves out the hyperfine field of that order, which would split it.", "The remaining notes are on the crystal's structure and ground state.", "A partly filled 5f shell has several states in r²SCAN, and a calculation can end in one that is up to 0.1 eV per atom above the lowest, with another gap and another ranking of the magnetic orders.", "The ground state's moments on uranium are the spins alone, without the orbital moments that spin–orbit coupling brings. The real moments on uranium, and their order, may be quite different, or they may vanish.", "r²SCAN puts the filled 5f levels of uranium too high and the empty ones too low, so the real gap may be much wider than r²SCAN's, as it was by 1.5 to 2 eV in our tests of three dioxides.", "With spin–orbit coupling a gap in r²SCAN+rVV10 is usually too narrow, so it needn't be nearer the real one than the gap without.", "r²SCAN+rVV10 can choose the wrong magnetic order, or give one to a crystal that really has none."], "caution": "Some of these results are doubtful; see the notes after them.", "structure": {"cell": {"a": 17.784, "b": 3.967, "c": 10.146, "beta": 121.77}, "sites": [["U", "4i", 0.1992, 0, 0.3152], ["O", "4i", 0.27, 0, 0.5846], ["I", "4i", 0.3607, 0, 0.3147], ["Br", "4i", 0.043, 0, 0.2871], ["Br", "4i", 0.3709, 0, 0.9337]], "relaxed_in": "r²SCAN+rVV10", "starting_structure": "a calculated one, made by putting other elements into a structure from the Materials Project or the Crystallography Open Database and relaxing it with the learned potential PET-OMat"}, "values": {"sites": {"U": {"Vzz_1e21_V_per_m2": null}, "O": {"Vzz_1e21_V_per_m2": -0.64, "asymmetry": 0.83, "isotope": "17O", "quadrupole_coupling_size_MHz": 0.394, "highest_NQR_line_MHz": 0.107}, "I": {"Vzz_1e21_V_per_m2": 19.9, "asymmetry": 0.25, "isotope": "127I", "quadrupole_coupling_size_MHz": 331, "highest_NQR_line_MHz": 98.2}, "Br1": {"Vzz_1e21_V_per_m2": 11.8, "asymmetry": 0.24, "Vzz_axis": "towards a neighbouring U", "isotope": "79Br", "quadrupole_coupling_size_MHz": 88.3, "highest_NQR_line_MHz": 44.6}, "Br2": {"Vzz_1e21_V_per_m2": -13.1, "asymmetry": 0.15, "Vzz_axis": "along a", "isotope": "79Br", "quadrupole_coupling_size_MHz": 98.1, "highest_NQR_line_MHz": 49.3}}}, "ground_state": {"method": "r²SCAN+rVV10", "program": "dft", "energy_above_hull_meV_per_atom": 26, "magnetic_order": "antiferromagnetic"}, "notes_on_the_results": {"notes": ["In 10²¹ V/m², Vzz comes out as −32.6 (asymmetry 0.14) at U. That isn't given as a value, since the f shell may be partly filled, and this calculation can't be relied on for which of its orbitals are filled.", "By Löwdin's projections, Br1's p orbital along the axis of Vzz holds 1.63 electrons, and the two across it 1.77 each on average; Br2's p orbital along the axis of Vzz holds 1.82 electrons, and the two across it 1.69 each on average. These counts move charge from anions to cations, so they compare only between sites with like neighbours, and to about 0.03 electron. In our tests an imbalance of under 0.2 electron followed the gradient poorly.", "Where the asymmetry is near 1, Vzz's sign and axis say little.", "The remaining notes are on the crystal's structure and ground state.", "A distortion to a lower symmetry strains the crystal by up to 0.3% and shifts atoms by up to 0.06 Å, which is averaged out in the structure that is given."]}, "run_times": {"this_property": ["r²SCAN+rVV10 single point with electric field gradients (20 atoms, 80 k-points, spin-polarised): 6.3 min on 16 vCPUs (Intel Xeon).", "r²SCAN+rVV10 single point (20 atoms, 80 k-points, spin-polarised): 4.1 min on 16 vCPUs (AMD EPYC).", "Together these used 2.8 vCPU-hours."]}}